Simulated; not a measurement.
{"formula": "Fe3Rh2", "space_group": "P4/mmm", "property": "Bader charges", "method": {"name": "r²SCAN, with Bader's analysis of the density", "program": "our DFT code", "known_error": "In our tests on over 100 crystals, our DFT code's and VASP's mean charges of an element differed by 0.01 e in the median, and by about 0.3 e at most, in perchlorates, where our DFT code's match a calculation with all the electrons."}, "notes": ["Sites are numbered by element in the order of the structure's list, and are given only where an element's atoms differ by 0.05 e or more.", "A Bader charge is not an oxidation state: in a salt it's usually smaller, and in an alloy it also counts how the atoms share the space.", "Our own script averages the atoms' charges, and gives any maximum of the density on a bond between two like atoms of a non-metal or metalloid to those atoms.", "Electrons between the atoms, as in an electride, count as an atom's unless the density has a maximum there.", "The remaining notes are on the crystal's structure and ground state.", "r²SCAN puts the magnetic metals Cr, Fe and Co too low in energy beside many of their compounds, so one that has been made can seem unstable, most of all where that element is among its competing phases.", "r²SCAN can give a metal moments that are too large, or that the real one lacks, and can choose the wrong order."], "caution": "The crystal's structure or ground state is in some doubt; see the notes after the results.", "values": {"mean_charges_e": {"Fe": 0.45, "Rh": -0.68}, "charges_of_unlike_sites_e": {"Fe1": 0.67, "Fe2": 0.01, "Fe3": 0.68, "Fe4": 0.34}, "mean_basin_volumes_Å3": {"Fe": 10.8, "Rh": 16.4}}, "structure": {"cell": {"a": 2.964, "c": 14.884}, "sites": [["Fe", "1a", 0, 0, 0], ["Fe", "1d", 0.5, 0.5, 0.5], ["Fe", "2g", 0, 0, 0.2044], ["Fe", "2g", 0, 0, 0.4074], ["Rh", "2h", 0.5, 0.5, 0.1017], ["Rh", "2h", 0.5, 0.5, 0.3043]], "relaxed_in": "r²SCAN", "starting_structure": "a calculated one from the Alexandria database"}, "ground_state": {"method": "r²SCAN", "program": "our DFT code", "energy_above_hull_meV_per_atom": 7, "magnetic_order": "ferromagnetic"}, "notes_on_the_results": {"notes": ["The remaining notes are on the crystal's structure and ground state.", "The ground state leaves out spin–orbit coupling, which is strong on Rh, and can change or remove the moments, and with them the order and any gap."]}, "run_times": {"this_property": ["Our DFT code, r²SCAN single point with Bader charges (10 atoms, 676 k-points, spin-polarised): 2.6 min on 4 vCPUs (Intel Xeon)."]}}